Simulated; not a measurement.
{"series": "Knocking atoms off bare Mo(110), then modified (added H: 3 in the cell, or 3.6 per nm²), along the normal", "what_changes": "the kicked atoms", "about": "These values are gathered from the members' own records, and the series may have further members that aren't given here. A pair of members is compared in the methods that have both. The methods disagree on it if two put it in opposite orders, each by more than any stated margin, and it's otherwise too close to tell if one is within that margin. Signs are counted likewise. A percentage is null where the mean size is within the margin. Agreement between methods doesn't show that they're right.", "quantities": [{"quantity": "the least kick that takes it off, in eV", "methods_and_checks": ["Molecular dynamics in r²SCAN in VASP, on few k-points, with each threshold found to within 3%. Where surfaces are compared, each has one site, chosen for its few bonds to the host, and beside a foreign atom if any is. It needn't be the easiest site. A group's atoms all get the same velocity, and the threshold for a recoil of just one of them could be quite different. A sample was searched again in other functionals. Three thresholds in r²SCAN were checked against electron-beam damage. A threshold's largest part is the energy to free an atom, which was checked by 24 elements' cohesive energies, without zero-point or spin–orbit terms. In r²SCAN those are a mean of 0.36 eV (6%) off, and the differences between elements 0.51 eV (25%), of which 94% have the right sign. The three thresholds meet the marks that were set beforehand, but those differences miss theirs, of 20%, so a comparison between elemental solids is rough."], "members": [{"member": "H from atom 36, with 3 bonds to Mo", "r²SCAN": 3.22}, {"member": "Mo from atom 33, with 11 bonds to H and Mo", "r²SCAN": 7.86}, {"member": "MoH from atom 33, with 12 bonds to Mo", "note": "Mo leaves.", "r²SCAN": 7.8}]}, {"quantity": "the frozen removal energy, in eV", "methods_and_checks": ["In VASP, on few k-points. The energy to take the kicked atoms far away with every atom frozen, theirs and the slab's, as single points on the r²SCAN structure. The slab and the free atoms are each neutral, and each the lowest that a few starting spins led to. The other methods start from r²SCAN's electronic states, and only rVV10 has long-range dispersion. Nothing relaxes, so it's more than a desorption energy. It can't be measured."], "members": [{"member": "H from atom 36, with 3 bonds to Mo", "r²SCAN": 3.2, "r²SCAN+rVV10": 3.24, "PBEsol": 3.28, "RPBE": 2.93}, {"member": "Mo from atom 33, with 11 bonds to H and Mo", "r²SCAN": 7.5, "r²SCAN+rVV10": 7.89, "PBEsol": 9.14, "RPBE": 7.22}, {"member": "MoH from atom 33, with 12 bonds to Mo", "r²SCAN": 8.6, "r²SCAN+rVV10": 9.03, "PBEsol": 10.09, "RPBE": 7.99}], "agreement": {"margin": 0.1, "all methods": {"on_each_member's_sign": {"agree": 3, "disagree": 0}, "on_each_pair's_order": {"agree": 3, "disagree": 0}}, "r²SCAN+rVV10 against r²SCAN": {"on_each_member's_sign": {"agree": 3, "disagree": 0}, "on_each_pair's_order": {"agree": 3, "disagree": 0}, "mean_difference": 0.287, "mean_absolute_difference_as_percent_of_the_mean_size": 4.5, "mean_absolute_difference_in_changes_between_members_as_percent_of_their_mean_size": 7.2}, "PBEsol against r²SCAN": {"on_each_member's_sign": {"agree": 3, "disagree": 0}, "on_each_pair's_order": {"agree": 3, "disagree": 0}, "mean_difference": 1.07, "mean_absolute_difference_as_percent_of_the_mean_size": 16.6, "mean_absolute_difference_in_changes_between_members_as_percent_of_their_mean_size": 28.9}, "RPBE against r²SCAN": {"on_each_member's_sign": {"agree": 3, "disagree": 0}, "on_each_pair's_order": {"agree": 3, "disagree": 0}, "mean_difference": -0.387, "mean_absolute_difference_as_percent_of_the_mean_size": 6.0, "mean_absolute_difference_in_changes_between_members_as_percent_of_their_mean_size": 6.3}}}]}